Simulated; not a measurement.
{"formula": "NbRhP2", "space_group": "Pnma", "property": "Bader charges", "method": {"name": "r²SCAN, with Bader's analysis of the density", "program": "our DFT code", "known_error": "In our tests on over 100 crystals, our DFT code's and VASP's mean charges of an element differed by 0.01 e in the median, and by about 0.3 e at most, in perchlorates, where our DFT code's match a calculation with all the electrons."}, "notes": ["Sites are numbered by element in the order of the structure's list, and are given only where an element's atoms differ by 0.05 e or more.", "A Bader charge is not an oxidation state: in a salt it's usually smaller, and in an alloy it also counts how the atoms share the space.", "Our own script averages the atoms' charges, and gives any maximum of the density on a bond between two like atoms of a non-metal or metalloid to those atoms.", "Electrons between the atoms, as in an electride, count as an atom's unless the density has a maximum there."], "values": {"mean_charges_e": {"Nb": 1.4, "Rh": -0.2, "P": -0.6}, "charges_of_unlike_sites_e": {"P1": -0.69, "P2": -0.51}, "mean_basin_volumes_Å3": {"Nb": 12.5, "Rh": 14.9, "P": 15.6}}, "structure": {"cell": {"a": 5.51, "b": 3.39, "c": 12.536}, "sites": [["Nb", "4c", 0.0038, 0.25, 0.1711], ["Rh", "4c", 0.0036, 0.25, 0.4094], ["P", "4c", 0.1555, 0.25, 0.6959], ["P", "4c", 0.1817, 0.25, 0.9645]], "relaxed_in": "r²SCAN", "starting_structure": "a calculated one from the Alexandria database"}, "ground_state": {"method": "r²SCAN", "program": "our DFT code", "energy_above_hull_meV_per_atom": 37, "magnetic_order": "none"}, "run_times": {"this_property": ["Our DFT code, r²SCAN single point with Bader charges (16 atoms, 378 k-points): 16 s on 16 vCPUs (AMD EPYC)."]}}